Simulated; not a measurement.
{"formula": "AuCrGeSe3", "space_group": "Cmcm", "property": "altermagnetism and spin splitting", "method": {"name": "r²SCAN", "program": "dft", "known_error": "Its classing of a given order agreed with a second analysis for all 137 antiferromagnets in our tests, so it is as sure as the calculated order and structure."}, "notes": ["The values leave out spin–orbit coupling.", "The remaining notes are on the crystal's structure and ground state.", "r²SCAN can choose the wrong magnetic order, or give one to a crystal that really has none."], "caution": "The crystal's structure or ground state is in some doubt; see the notes after the results.", "values": {"is_altermagnet": false, "largest_spin_moment_within_a_sphere_μB": 2.93, "best_other_order_less_best_altermagnet_meV_per_magnetic_atom": -1.2}, "structure": {"cell": {"a": 3.75, "b": 13.601, "c": 10.141}, "sites": [["Au", "4c", 0, 0.3287, 0.25], ["Cr", "4a", 0, 0, 0], ["Ge", "4c", 0, 0.6811, 0.25], ["Se", "4c", 0, 0.0467, 0.25], ["Se", "8f", 0, 0.3736, 0.0152]], "relaxed_in": "r²SCAN", "starting_structure": "a calculated one from the Open Quantum Materials Database"}, "ground_state": {"method": "r²SCAN", "program": "dft", "energy_above_hull_meV_per_atom": 81, "magnetic_order": "antiferromagnetic"}, "notes_on_the_results": {"notes": ["In the calculated order, spins are parallel out to 3.75 Å, and opposed in all of the Cr–Cr pairs at 5.07 Å and in all at 6.31 Å. The real crystal's pattern can be another.", "It isn't an altermagnet, since a translation takes one spin's atoms to the other's, which makes the two spins' bands the same at every k-point. Of the orders that were searched, the best altermagnet lies 1.2 meV per Cr higher. That compares the best order of each sort on the structure and k-points of the search's rougher runs, and so leaves out what each gains by relaxing.", "The remaining notes are on the crystal's structure and ground state.", "Without a U, the gap in r²SCAN of a compound with moments on an open d shell can be several times too narrow."]}}